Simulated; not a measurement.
{"formula": "CaCoAs", "space_group": "P4/nmm", "property": "band gap and magnetic moments under pressure", "method": {"name": "r²SCAN, from cells of slightly less and more volume with the shape and atoms relaxed, at 0 K", "program": "dft", "known_error": "In our tests of r²SCAN on nine mostly stiff crystals without moments, the gap's dE/d ln V was on average 1.0 eV from the measured one and its dE/dP 7 meV per GPa, though a soft crystal's error per GPa can be many times that, and those tests say nothing of a magnet's slopes."}, "notes": ["The remaining notes are on the crystal's structure and ground state.", "r²SCAN puts the magnetic metals Cr, Fe and Co too low in energy beside many of their compounds, so one that has been made can seem unstable, most of all where that element is among its competing phases.", "r²SCAN's large moments can open a gap in a chalcogenide or pnictide of Fe, Co or Ni that is really a metal, as FeSe is, though a real gap may also be over twice as wide.", "r²SCAN can choose the wrong magnetic order, or give one to a crystal that really has none."], "caution": "Some of these results are doubtful; see the notes after them.", "structure": {"origin_choice": 2, "cell": {"a": 4.068, "c": 6.869}, "sites": [["Ca", "2c", 0.25, 0.25, 0.3206], ["Co", "2a", 0.75, 0.25, 0], ["As", "2c", 0.25, 0.25, 0.7935]], "relaxed_in": "r²SCAN", "starting_structure": "a calculated one from the Alexandria database"}, "values": {"gap_slope_with_pressure_meV_per_GPa": -14.3, "gap_slope_with_log_volume_eV": 0.93, "least_direct_gap_slope_with_log_volume_eV": 0.87, "log_moment_slope_with_log_volume": 0.47, "hydrostatic_bulk_modulus_GPa": 64.9}, "ground_state": {"method": "r²SCAN", "program": "dft", "energy_above_hull_meV_per_atom": 163, "band_gap_eV": 0.37, "magnetic_order": "antiferromagnetic"}, "notes_on_the_results": {"notes": ["With 1% less and more volume (steps of 0.01 in ln V), and the shape and atoms relaxed, in the same magnetic order, the pressure changes by +0.67 and −0.63 GPa, which is a bulk modulus of 64.9 GPa. Each 1% of volume changes a by 0.29% and c by 0.43%.", "The r²SCAN gap changes by −10 meV when squeezed and by +9 meV when stretched, so dE/d ln V is 0.93 eV and dE/dP is −14.3 meV per GPa.", "The least direct gap changes by −9 meV when squeezed and by +8 meV when stretched, so its dE/d ln V is 0.87 eV and its dE/dP is −13.3 meV per GPa.", "The integral of the spin density's size, which is 0.66 μB per atom, changes by −0.48% when squeezed and by +0.46% when stretched, so d ln m/d ln V is 0.47.", "A slope of under 1 eV in the volume is within the method's error, so even its sign is unsure.", "The remaining notes are on the crystal's structure and ground state.", "In its magnetic order, a distortion strains the crystal by up to 1.1% and shifts atoms by up to 0.04 Å, which is averaged out in the structure that is given."]}, "run_times": {"this_property": ["r²SCAN relaxation in a fixed cell, 6 runs (24 atoms, 80 k-points, spin-polarised): from 43 s to 3.6 min (both of those: 4 steps) on 16 vCPUs (Intel Xeon), summing to 12 min.", "r²SCAN single point with band energies, 3 runs (24 atoms, 80 k-points, bands at 24 k-points, spin-polarised): 40 to 64 s each on 16 vCPUs (Intel Xeon), summing to 2.8 min.", "Together these used 3.9 vCPU-hours."]}}